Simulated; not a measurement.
{"material": "amorphous Si₈₁La₁₉ oxide", "family": "silicate glasses and oxynitrides", "design": {"base": "Si", "second": "La", "second_percent": 19, "third": null, "third_percent": 0, "fourth": null, "fourth_percent": 0, "nitrogen": 0}, "nominal_atomic_percent": {"La": 6.54, "O": 65.58, "Si": 27.88}, "method": "One cell of this glass, which learned potentials quenched from the melt and DFT then relaxed. One cell's values scatter about the glass's. Springs kept the hot anions from pairing. So fast a quench leaves more disorder than a real glass has, and the composition may really crystallise or unmix. VASP then calculated the cells in r²SCAN+rVV10 at one k-point, without spin. A cell counts as relaxed if no force is over 0.15 eV/Å. A learned potential proposes how the ions follow a strain or a field, and directions in which it slides are pinned. That can leave one cell's modulus a fifth too high. The moduli are Voigt's averages, an upper bound. Neighbours are counted within 1.32 times the cation's usual distance to its three nearest anions, and their means are over the cations. The mean bond length averages each kind of bond's median. The formation energy is from the elements' crystals and molecules, whose runs had their own cutoff and k-meshes, with no correction. The electrons' responses are plain r²SCAN's. The spectrum is of independent electrons on a finer mesh, with the empty bands raised by HSE06's shift. Tauc's line is fitted where α is 30,000 to 200,000 per cm, and no gap is given where it ends well below the cells' lowest transitions. The index is at 633 nm, from ε∞ in a finite field, with that spectrum's dispersion.", "check_against_measurements": {"summary": "Against measurements on dense films and bulk glasses of oxides and oxynitrides, this method's mean error, and its root-mean-square error in a change, were: density 1% low and 5% (45 cases); Young's modulus 18% low and 21% (29 cases); index 1% high and 3% (34 cases); dielectric constant κ 3% low and 37% (76 cases); Tauc gap 13% low and 23% (31 cases, and 1 with no value). Over amorphous materials of all sorts, they were 1% high and 2% for 50 bond lengths, and 1% high and 13% for 53 coordination numbers. No formation energy or thermal conductivity was compared.", "properties": {"density": {"bar": "met", "least_change_taken_as_resolved": "12%"}, "Young's modulus": {"bar": "missed, with an error in a change of 21% (23% among films), against a bar of 11% and 64% for predicting no change", "least_change_taken_as_resolved": "26%"}, "refractive index": {"bar": "missed, with an error in a change of 4.1% among films, against a bar of 3.5% and 19% for predicting no change", "least_change_taken_as_resolved": "7%"}, "dielectric constant κ": {"bar": "missed, with an error in a change of 37% (45% among films), against a bar of 15% and 90% for predicting no change", "least_change_taken_as_resolved": "45%"}, "Tauc gap": {"bar": "missed, with an error in a change of 23%, against a bar of 9% and 39% for predicting no change", "least_change_taken_as_resolved": "26%"}, "mean bond length": {"bar": "missed, with an error in a change of 2.7% among films, against a bar of 2% and 22% for predicting no change", "least_change_taken_as_resolved": "4%"}, "mean coordination number": {"bar": "missed, with an error in a change of 13% (15% among films), against a bar of 10% and 69% for predicting no change", "least_change_taken_as_resolved": "17%"}}}, "atoms_in_the_cell": {"La": 6, "O": 63, "Si": 27}, "density_g_per_cm3": 3.035, "youngs_modulus_gpa": 58.656, "mean_coordination": 4.394, "mean_bond_length_angstrom": 1.846, "formation_energy_ev_per_atom": -3.104, "bulk_modulus_gpa": 37.212, "shear_modulus_gpa": 23.703, "failures": [], "structure_from_the_learned_potential": {"cubic_cell_side_angstrom": 11.218, "positions_angstrom": {"La": [[10.543, 3.127, 5.542], [6.082, 7.532, 4.676], [2.888, 1.245, 5.422], [7.994, 5.669, 7.388], [3.787, 4.613, 3.952], [6.6, 1.611, 9.453]], "O": [[3.218, 6.086, 10.49], [2.002, 11.076, 0.017], [7.565, 0.106, 4.633], [7.874, 10.625, 7.238], [4.389, 8.062, 9.125], [5.505, 5.752, 9.174], [6.042, 5.219, 3.722], [1.761, 3.06, 6.405], [2.912, 9.102, 1.648], [7.906, 7.382, 10.892], [2.442, 6.461, 1.813], [8.347, 9.947, 10.642], [11.214, 9.523, 11.07], [8.723, 2.166, 9.726], [8.315, 10.829, 2.041], [2.579, 5.449, 5.655], [3.95, 4.436, 1.272], [1.839, 8.821, 6.39], [1.655, 7.964, 3.766], [4.192, 7.469, 3.434], [8.564, 4.739, 2.895], [5.931, 8.944, 6.408], [4.936, 3.181, 5.507], [10.792, 0.828, 10.775], [5.62, 5.947, 6.583], [6.15, 3.732, 7.812], [0.372, 10.126, 8.354], [10.733, 8.538, 5.268], [0.37, 11.188, 1.997], [7.456, 8.404, 8.552], [11.211, 2.908, 9.118], [7.717, 3.911, 5.815], [10.724, 5.327, 9.995], [5.24, 2.929, 10.681], [4.245, 10.074, 10.757], [3.088, 10.141, 8.251], [9.89, 8.196, 9.298], [4.599, 0.509, 4.171], [3.611, 4.417, 7.85], [6.624, 0.506, 0.198], [1.403, 8.147, 9.087], [0.652, 1.581, 4.264], [8.347, 8.952, 3.979], [5.356, 7.098, 0.223], [3.104, 2.38, 3.398], [6.579, 4.459, 1.169], [8.463, 7.07, 5.654], [10.983, 4.553, 3.842], [1.459, 4.497, 0.373], [9.326, 1.369, 6.214], [5.367, 2.445, 2.194], [7.157, 6.833, 2.159], [10.023, 10.919, 3.983], [6.588, 9.168, 1.178], [10.533, 5.654, 1.381], [6.678, 1.555, 6.638], [9.907, 6.962, 3.403], [10.358, 3.241, 0.343], [3.907, 0.367, 1.669], [5.685, 10.364, 8.64], [1.307, 10.407, 4.433], [1.196, 5.095, 7.988], [9.955, 4.581, 7.517]], "Si": [[7.436, 10.496, 0.71], [4.608, 6.762, 10.057], [9.412, 7.854, 4.62], [6.373, 3.125, 6.219], [4.319, 9.669, 9.216], [10.212, 2.248, 10.263], [2.767, 5.377, 0.649], [8.525, 10.54, 3.607], [6.761, 7.611, 0.812], [11.095, 4.477, 8.65], [0.052, 8.994, 9.547], [4.305, 1.39, 2.863], [6.726, 9.551, 7.611], [5.08, 5.004, 7.774], [0.274, 0.196, 3.601], [2.843, 7.813, 2.654], [7.081, 5.205, 2.511], [0.442, 11.007, 0.397], [7.944, 0.631, 6.139], [1.067, 8.868, 4.953], [10.051, 5.424, 2.916], [8.418, 8.532, 9.872], [11.068, 4.684, 0.241], [2.273, 4.525, 6.913], [1.732, 9.287, 7.927], [3.276, 10.438, 0.785], [5.291, 3.481, 0.932]]}}, "structure_relaxed_by_dft": {"cubic_cell_side_angstrom": 11.247, "positions_angstrom": {"La": [[10.528, 3.145, 5.508], [6.074, 7.535, 4.719], [2.87, 1.274, 5.413], [8.041, 5.672, 7.404], [3.79, 4.618, 3.96], [6.631, 1.622, 9.502]], "O": [[3.227, 6.089, 10.519], [2.017, 11.077, 0.009], [7.591, 0.138, 4.648], [7.895, 10.632, 7.251], [4.433, 8.048, 9.155], [5.537, 5.736, 9.225], [6.048, 5.222, 3.743], [1.784, 3.162, 6.328], [2.916, 9.13, 1.679], [7.906, 7.399, 10.937], [2.444, 6.489, 1.814], [8.354, 9.965, 10.681], [11.233, 9.55, 11.118], [8.777, 2.161, 9.705], [8.307, 10.849, 2.054], [2.666, 5.562, 5.68], [3.952, 4.452, 1.28], [1.823, 8.842, 6.42], [1.662, 7.986, 3.789], [4.203, 7.483, 3.439], [8.587, 4.774, 2.907], [5.938, 8.97, 6.433], [4.967, 3.177, 5.521], [10.854, 0.844, 10.795], [5.673, 5.968, 6.628], [6.178, 3.74, 7.821], [0.367, 10.128, 8.403], [10.752, 8.547, 5.282], [0.388, 11.229, 1.998], [7.477, 8.422, 8.581], [0.026, 2.93, 9.132], [7.76, 3.898, 5.827], [10.767, 5.345, 9.998], [5.264, 2.96, 10.703], [4.258, 10.046, 10.803], [3.09, 10.111, 8.311], [9.904, 8.201, 9.356], [4.591, 0.524, 4.161], [3.637, 4.443, 7.856], [6.624, 0.502, 0.197], [1.388, 8.135, 9.132], [0.626, 1.582, 4.264], [8.343, 8.987, 4.024], [5.357, 7.099, 0.247], [3.105, 2.393, 3.377], [6.59, 4.479, 1.189], [8.494, 7.063, 5.658], [11.011, 4.624, 3.843], [1.45, 4.52, 0.386], [9.378, 1.348, 6.228], [5.371, 2.459, 2.191], [7.158, 6.857, 2.186], [10.041, 10.926, 3.965], [6.581, 9.191, 1.178], [10.536, 5.681, 1.36], [6.727, 1.558, 6.683], [9.908, 7.022, 3.375], [10.375, 3.26, 0.314], [3.916, 0.37, 1.654], [5.697, 10.37, 8.676], [1.288, 10.428, 4.45], [1.225, 5.132, 7.991], [10.016, 4.597, 7.513]], "Si": [[7.435, 10.517, 0.717], [4.631, 6.751, 10.1], [9.422, 7.882, 4.625], [6.407, 3.118, 6.237], [4.338, 9.654, 9.26], [10.263, 2.255, 10.265], [2.766, 5.393, 0.656], [8.528, 10.57, 3.62], [6.759, 7.63, 0.833], [11.157, 4.497, 8.654], [0.043, 8.998, 9.6], [4.307, 1.397, 2.843], [6.741, 9.569, 7.64], [5.114, 5.016, 7.808], [0.264, 0.186, 3.603], [2.847, 7.832, 2.669], [7.093, 5.227, 2.532], [0.456, 11.038, 0.395], [7.984, 0.621, 6.169], [1.061, 8.886, 4.973], [10.069, 5.479, 2.904], [8.426, 8.546, 9.915], [11.088, 4.706, 0.228], [2.308, 4.602, 6.902], [1.725, 9.278, 7.97], [3.288, 10.447, 0.791], [5.301, 3.505, 0.934]]}}, "run_times": ["melt and quench on the learned potential PET-MAD-S 1.6 (with VASP's single points, to correct its pressure), 6 runs (96 to 104 atoms): 3,174 to 5,737 s each on 4 vCPUs (AMD EPYC, Intel Xeon).", "r²SCAN+rVV10 relaxation in VASP, 6 runs (96 to 104 atoms): 253 to 920 s each on 16 vCPUs (AMD EPYC).", "r²SCAN response to a field in VASP, 4 runs (96 to 104 atoms): 1,295 to 2,227 s each on 16 vCPUs (AMD EPYC).", "r²SCAN response to a field in VASP (again, by damped steps, as the Born charges had missed their sum rule), 2 runs (99 atoms): 2,414 to 3,061 s each on 16 vCPUs (AMD EPYC).", "r²SCAN+rVV10 force constants in VASP, 4 runs (96 to 104 atoms): 592 to 886 s each on 16 vCPUs (AMD EPYC).", "r²SCAN+rVV10 elastic constants in VASP, 6 runs (96 to 104 atoms): 725 to 1,534 s each on 16 vCPUs (AMD EPYC, Intel Xeon).", "HSE06 levels in VASP, 4 runs (96 to 104 atoms): 158 to 246 s each on 16 vCPUs (AMD EPYC, Intel Xeon).", "r²SCAN optical spectrum in VASP, 4 runs (96 to 104 atoms): 501 to 967 s each on 16 vCPUs (AMD EPYC)."]}